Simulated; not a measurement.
{"material": "amorphous Sb₂₃As₇Ge₇Te₆₃", "nominal_atomic_percent": {"As": 7.0, "Ge": 7.0, "Sb": 23.0, "Te": 63.0}, "how_its_cells_were_made": "A learned potential (a NEP) cooled 6 melts of about 100 atoms (starting temperature 1200 K) at 0.7 to 2.1 K/ps, under 0.3 GPa, and another, PET-MAD, annealed them. VASP, in r²SCAN+rVV10 without spin, then relaxed each glass's atoms and volume at 0 K. The melts were cooled under a load, which was chosen to bring six trial glasses near their measured densities. So fast a quench leaves more disorder than a real glass has, and the composition may really crystallise or unmix.", "cell": "Number 2 of 6. One cell's values scatter about the glass's.", "atoms_in_the_cell": {"As": 7, "Ge": 7, "Sb": 23, "Te": 63}, "structure": {"method": "A learned potential's quench, last relaxed in r²SCAN+rVV10 by our DFT code.", "cubic_cell_side_angstrom": 15.105, "positions_angstrom": {"As": [[12.82, 11.96, 13.89], [8.85, 10.61, 14.67], [4.75, 6.04, 1.66], [14.04, 2.57, 0.94], [9.68, 12.9, 15.05], [9.47, 14.1, 8.44], [2.61, 7.23, 1.34]], "Ge": [[4.93, 6.71, 10.22], [9.44, 1.54, 11.36], [8.78, 5.53, 9.14], [12.99, 7.72, 3.84], [8.3, 13.56, 6.33], [4.3, 0.38, 13.78], [14.88, 6.24, 13.28]], "Sb": [[7.62, 10.13, 7.68], [5.11, 5.46, 4.24], [12.61, 8.86, 7.47], [9.89, 9.26, 1.85], [13.48, 0.2, 12.41], [13.0, 14.55, 3.2], [3.0, 3.87, 14.75], [6.82, 3.26, 0.08], [1.04, 3.03, 11.02], [12.37, 4.14, 10.31], [1.67, 5.55, 4.88], [3.06, 2.95, 6.8], [0.57, 12.06, 5.06], [0.75, 6.97, 9.56], [14.97, 11.92, 10.17], [12.79, 9.43, 12.66], [7.9, 10.83, 3.46], [7.51, 2.74, 6.2], [3.92, 8.96, 6.27], [6.16, 11.68, 14.53], [5.94, 13.14, 10.74], [1.93, 0.03, 2.08], [5.82, 8.47, 1.26]], "Te": [[3.52, 2.79, 2.5], [3.07, 6.36, 7.27], [12.15, 7.74, 14.87], [3.48, 13.03, 0.11], [6.54, 6.65, 12.36], [13.66, 3.52, 12.73], [1.58, 9.77, 11.08], [6.24, 8.01, 4.95], [12.28, 4.27, 2.13], [11.78, 1.18, 9.91], [9.88, 11.75, 5.27], [4.32, 11.67, 3.96], [11.8, 12.18, 1.36], [8.69, 11.89, 9.73], [6.31, 5.1, 8.52], [14.94, 1.79, 3.34], [1.82, 12.0, 8.09], [3.64, 2.49, 9.53], [13.04, 10.11, 4.88], [3.21, 14.01, 11.64], [9.25, 1.78, 0.07], [2.48, 14.82, 8.96], [5.51, 10.64, 11.98], [10.7, 2.24, 3.89], [12.53, 0.55, 0.35], [8.29, 0.48, 4.6], [5.59, 1.2, 1.56], [0.01, 13.04, 13.56], [9.81, 9.61, 12.49], [2.21, 5.43, 12.18], [13.21, 7.11, 10.76], [9.48, 4.34, 11.43], [11.48, 2.65, 6.52], [13.94, 5.62, 5.12], [4.51, 7.91, 13.81], [5.16, 9.33, 8.93], [7.81, 0.85, 9.24], [15.03, 4.24, 8.64], [0.84, 5.29, 0.93], [14.84, 0.35, 9.71], [0.72, 9.0, 13.59], [9.43, 8.03, 9.26], [10.56, 6.98, 3.79], [13.62, 13.67, 6.0], [1.89, 8.13, 3.78], [1.64, 1.45, 14.23], [7.62, 4.32, 3.76], [12.44, 11.09, 9.18], [2.75, 14.03, 4.88], [0.28, 8.63, 7.32], [5.13, 1.29, 5.87], [8.23, 7.16, 0.91], [10.7, 5.22, 7.35], [15.07, 12.83, 2.23], [2.86, 10.81, 1.72], [10.57, 4.2, 15.03], [5.55, 2.56, 12.73], [11.41, 13.32, 12.11], [7.04, 14.06, 13.22], [5.96, 12.55, 6.78], [7.94, 13.22, 1.9], [14.16, 8.46, 1.58], [1.04, 1.01, 6.4]]}}, "density": {"method": "The volume that VASP's r²SCAN+rVV10 gave after the learned potential's quench.", "known_error": "It was about 4% under the measured density in 32 chalcogenide glasses and films.", "g_per_cm3": 5.72}, "thermal_conductivity": {"method": "Calculated by the harmonic theory of Allen and Feldman, in r²SCAN+rVV10 without spin, by our plane-wave PAW DFT code. That relaxed the cell's atoms again at its volume, to 0.003 eV/Å, and found its force constants by perturbation theory, at 300 eV and Γ. They were interpolated to 4×4×4 wavevectors, with the long-ranged forces of the Born charges. A mode's diffusivity sums its couplings to the others by the heat flux, and we gave that sum's delta function a Gaussian's standard deviation of 0.27 meV, which is four spacings of the lower half of the modes. The modes have Bose–Einstein statistics, and the structure is frozen at every temperature. Anharmonicity, the long free paths of sound waves, any electrons' heat and a film's interfaces are left out.", "known_error": "It usually reads low, and it failed its check on changes. For about 35 chalcogenide glasses and films at room temperature, it gave a median of about 0.75 of the measured value, and 0.6 to 1.15 for eight in ten. Most bulk selenides read about 0.7, as did Ge₂Sb₂Te₅, the best-measured film, while one laboratory's films and two Te-rich glasses mostly read high. It followed the changes among bulk Ge–Ga–Se glasses, but among like tellurides it did worse than assuming none. Other temperatures are unchecked, and many such glasses soften or crystallise below 600 K.", "at_300_k_w_per_m_k": 0.161, "along_x_y_and_z_at_300_k_w_per_m_k": [0.147, 0.171, 0.164], "by_temperature_w_per_m_k": {"100 K": 0.151, "150 K": 0.157, "200 K": 0.159, "250 K": 0.16, "300 K": 0.161, "400 K": 0.161, "500 K": 0.161, "600 K": 0.162}}, "dielectric_response": {"method": "Perturbation theory in r²SCAN+rVV10 by our DFT code, on one shifted k-point, with the ions' part from the harmonic modes at Γ. One soft mode can dominate that part in a cell.", "known_error": "These weren't checked against measurements, and defect levels in a quenched cell's gap can inflate them. In 99 chalcogenide cells the electronic constant was a median 6% above that of a method in VASP, and the static one 9%. In this cell, the program warned that the k-points may be too few for this response.", "electronic_dielectric_constant": 21.5, "static_dielectric_constant": 52.2, "mean_born_charges_e": {"As": 0.4, "Ge": 2.74, "Sb": 3.53, "Te": -1.64}}, "notes_on_the_results": {"remarks": ["2 of the 6 melts showed Bragg peaks at first, and ended amorphous only when cooled again, faster."]}, "run_times": ["r²SCAN+rVV10 relaxation, perturbation theory with a field and Allen–Feldman sums in our DFT code (100 atoms): 3,447 s on 16 vCPUs (AMD EPYC)."]}